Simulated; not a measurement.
{"formula": "FeOTe", "space_group": "Cmmm", "property": "band gap", "method": {"name": "HSE06, without phonons or spin–orbit coupling", "program": "dft", "known_error": "In our tests HSE06 left no gap in two magnets that are measured to have one of about 1 eV or more."}, "notes": ["The calculation keeps the crystal's symmetry, so it could miss a gap that needs orbitals or charges to order, or atoms to pair.", "The remaining notes are on the crystal's structure and ground state.", "Without a U, r²SCAN can turn an insulating oxide or halide with moments into a metal.", "r²SCAN can give a metal moments that are too large, or that the real one lacks, and can choose the wrong order."], "caution": "Some of these results are doubtful; see the notes after them.", "structure": {"cell": {"a": 3.868, "b": 4.494, "c": 5.869}, "sites": [["Fe", "2a", 0, 0, 0], ["O", "2b", 0.5, 0, 0], ["Te", "2d", 0, 0, 0.5]], "relaxed_in": "r²SCAN", "starting_structure": "a calculated one from the Alexandria database"}, "values": {"band_gap_eV": 0.0}, "ground_state": {"method": "r²SCAN", "program": "dft", "energy_above_hull_meV_per_atom": 214, "band_gap_eV": 0.0, "band_gap_with_spin_orbit_eV": 0.0, "magnetic_order": "antiferromagnetic"}, "notes_on_the_results": {"notes": ["HSE06's state is the lower of two that were found with the d or f orbitals filled differently, by 31 meV per atom.", "The remaining notes are on the crystal's structure and ground state.", "The crystal's relaxation began in space group Pmmn with 6 atoms in the primitive cell, and ended within 0.03 Å of the higher symmetry of space group Cmmm.", "Another structure of this formula, one from Alexandria in space group Amm2, lies 49 meV per atom below the crystal."]}, "run_times": {"this_property": ["HSE06 single point with band energies, 2 runs (6 atoms, 150 k-points, bands at 10 k-points, spin-polarised): 26 to 28 s each on 16 vCPUs (AMD EPYC).", "PBEsol+U single point, 2 runs (6 atoms, 24 k-points, spin-polarised): 7 to 14 s each on 4 vCPUs (Intel Xeon).", "PBEsol+U search for the lowest filling of the orbitals (6 atoms, 24 k-points, spin-polarised, light settings): 18 s on 4 vCPUs (Intel Xeon).", "Together these used 17 vCPU-minutes."]}}